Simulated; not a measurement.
{"formula": "Ti3NiAl2O", "space_group": "Fd-3m", "property": "electric field gradients and quadrupole couplings", "method": {"name": "r²SCAN", "program": "our DFT code", "known_error": "In our tests on 74 crystals, 83 quadrupole couplings of various elements lay typically 10% from the measured ones, and within 25% four times in five, though small ones can be far off."}, "notes": ["The gradients are for atoms at rest. Vzz is the tensor's principal value of largest size. A coupling is the size of eQVzz/h, for the isotope's tabulated quadrupole moment Q (Stone, IAEA, INDC(NDS)-0833, 2021).", "The gradient at Ni is less sure than the known error says. In our repeats of gradients over 0.3 × 10²¹ V/m² that passed our other checks, our DFT code's and VASP's sizes differed by over a quarter at 17 of 48 sites of Ni and 12 of 44 of Ir, against 4% of all others."], "caution": "Some of these results are doubtful; see the notes after them.", "values": {"sites": {"Ti": {"Vzz_1e21_V_per_m2": -1.79, "asymmetry": 0.73, "isotope": "49Ti", "quadrupole_coupling_size_MHz": 10.7, "highest_NQR_line_MHz": 2.16}, "Ni": {"Vzz_1e21_V_per_m2": -2.54, "asymmetry": 0.0, "isotope": "61Ni", "quadrupole_coupling_size_MHz": 9.93, "highest_NQR_line_MHz": 4.97}, "Al": {"Vzz_1e21_V_per_m2": -0.09, "asymmetry": 0.0, "Vzz_axis": "along ⟨111⟩", "isotope": "27Al", "quadrupole_coupling_size_MHz": 0.337, "highest_NQR_line_MHz": 0.101}, "O": {"Vzz_1e21_V_per_m2": -0.64, "asymmetry": 0.0, "isotope": "17O", "quadrupole_coupling_size_MHz": 0.399, "highest_NQR_line_MHz": 0.12}}}, "structure": {"origin_choice": 2, "cell": {"a": 11.32}, "sites": [["Ti", "48f", 0.4395, 0.125, 0.125], ["Ni", "16c", 0, 0, 0], ["Al", "32e", 0.2076, 0.2076, 0.2076], ["O", "16d", 0.5, 0.5, 0.5]], "relaxed_in": "r²SCAN", "starting_structure": "a measured one from the Crystallography Open Database"}, "ground_state": {"method": "r²SCAN", "program": "our DFT code", "energy_above_hull_meV_per_atom": 0, "magnetic_order": "none"}, "notes_on_the_results": {"notes": ["Among the atoms of Al, Vzz lies along 4 different directions.", "By Löwdin's projections, Al's p orbital along the axis of Vzz holds 0.86 electrons, and the two across it 0.92 each on average. These counts move charge from anions to cations, so they compare only between sites with like neighbours, and to about 0.03 electron. In our tests an imbalance of under 0.2 electron followed the gradient poorly.", "At Ti, Ni and O, a coarser mesh of k-points may change the gradient by up to a quarter, or by 0.04 × 10²¹ V/m² where it is small."]}, "run_times": {"this_property": ["Our DFT code, r²SCAN single point with electric field gradients (28 atoms, 7×7×7 k-mesh): 11 s on 16 vCPUs (AMD EPYC).", "Our DFT code, r²SCAN single point with electric field gradients (28 atoms, 5×5×5 k-mesh): 11 s on 4 vCPUs (AMD EPYC).", "Our DFT code, r²SCAN single point (28 atoms, 6×6×6 k-mesh): 24 s on 4 vCPUs (AMD EPYC).", "Together these used 5.3 vCPU-minutes."]}}